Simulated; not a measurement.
{"formula": "C6H4O2NBr", "space_group": "P-1", "property": "orbital make-up of the electronic states", "method": {"name": "r²SCAN+rVV10, with Löwdin's projections of the states", "program": "our DFT code", "known_error": "In our tests on 61 crystals, our DFT code and VASP agreed within 0.05 eV on a centre and 1 point on a share nine times in ten, but another choice of orbitals often changes a share by 10 to 60% of itself, and typically moves a centre by 0.1 eV, or by 0.3 for an early metal's d and 0.7 for a metal's p."}, "notes": ["Our DFT code projects the states on free atoms' orbitals, made orthogonal by Löwdin's method, and our own script averages over energy, so counts and shares are approximate.", "A shell's centre is the mean energy of the middle 80% of its filled states, over all its element's atoms, and its marks are the means around their 10% and 90% points. Its count includes its share of the bonds, so a formally empty shell has one too.", "What a shell has below the lowest energy that is counted, as in the 2s bands of N, O and F, is left out, so its count can be short.", "Energies are from the valence-band top, and states are counted down to −12 eV. A shell may have gaps between its marks, so its centre is a mean and needn't be a level. Weight in a distant band can pull a mark far out, and the centre too.", "The shares of the highest filled and the lowest empty state are means over any states that are degenerate with them. Those within 0.3 eV can differ, since a flatter band nearby can outweigh that state.", "The rest of the states lies in shells that aren't named, such as most elements' outer s, or in no orbital, as between the atoms.", "These states are calculated without spin–orbit coupling, which would split Br 4p.", "The remaining notes are on the crystal's structure and ground state.", "In a crystal of molecules, the gap in r²SCAN+rVV10 was typically 35 to 45% narrower than by G₀W₀ in our tests."], "structure": {"cell": {"a": 6.24, "b": 7.248, "c": 7.65, "alpha": 66.01, "beta": 88.19, "gamma": 89.33}, "sites": [["C", "2i", 0.0543, 0.173, 0.2046], ["C", "2i", 0.0901, 0.6792, 0.1712], ["C", "2i", 0.1149, 0.2423, 0.8739], ["C", "2i", 0.1515, 0.7488, 0.8396], ["C", "2i", 0.1896, 0.1686, 0.0592], ["C", "2i", 0.2244, 0.674, 0.0259], ["H", "2i", 0.1092, 0.1174, 0.3497], ["H", "2i", 0.1425, 0.6229, 0.317], ["H", "2i", 0.349, 0.1056, 0.0898], ["H", "2i", 0.3844, 0.6129, 0.0581], ["O", "2i", 0.1826, 0.2877, 0.561], ["O", "2i", 0.4418, 0.181, 0.7588], ["N", "2i", 0.2555, 0.2365, 0.7211], ["Br", "2i", 0.3398, 0.7488, 0.6409]], "relaxed_in": "r²SCAN+rVV10", "starting_structure": "a measured one from the Crystallography Open Database"}, "values": {"filled_shells": {"C 2p": {"electrons_per_atom": 2.8, "centre_eV": -4.55, "lower_mark_eV": -9.5, "upper_mark_eV": -0.7}, "H 1s": {"electrons_per_atom": 0.7, "centre_eV": -5.58, "lower_mark_eV": -9.8, "upper_mark_eV": -3.0}, "O 2p": {"electrons_per_atom": 4.4, "centre_eV": -3.26, "lower_mark_eV": -8.1, "upper_mark_eV": -0.9}, "N 2p": {"electrons_per_atom": 2.0, "centre_eV": -7.66, "lower_mark_eV": -9.3, "upper_mark_eV": -6.1}, "Br 4p": {"electrons_per_atom": 5.0, "centre_eV": -1.81, "lower_mark_eV": -5.0, "upper_mark_eV": -0.4}}, "shares_within_0.3_eV_of_the_valence_band_top_percent": {"C 2p": 55, "Br 4p": 40, "O 2p": 4, "the rest": 1}, "shares_within_0.3_eV_of_the_conduction_band_bottom_percent": {"O 2p": 41, "C 2p": 28, "N 2p": 25, "Br 4p": 2, "the rest": 3}, "shares_of_the_highest_filled_state_percent": {"Br 4p": 53, "C 2p": 42, "O 2p": 3, "N 2p": 1, "the rest": 1}, "shares_of_the_lowest_empty_state_percent": {"O 2p": 41, "C 2p": 30, "N 2p": 24, "Br 4p": 1, "H 1s": 1, "the rest": 3}}, "ground_state": {"method": "r²SCAN+rVV10", "program": "our DFT code", "energy_above_hull_meV_per_atom": 504, "magnetic_order": "none"}, "notes_on_the_results": {"notes": ["The remaining notes are on the crystal's structure and ground state.", "Another structure of this formula, a measured one (COD 8105170) in space group P2_1/c, made of separate C₆H₄O₂NBr molecules whose atoms are bonded differently, lies 230 meV per atom below the crystal."]}, "run_times": {"this_property": ["Our DFT code, r²SCAN+rVV10 single point with density of states (28 atoms, 4×4×4 k-mesh, 648-point k-mesh for the density of states): 53 s on 16 vCPUs (AMD EPYC)."]}}